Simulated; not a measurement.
{"material": "amorphous Ge₇Te₅₅Se₃₈", "family": "infrared chalcogenide glasses", "design": {"base": "Te", "second": "Se", "second_percent": 38, "third": "Ge", "third_percent": 7, "fourth": null, "fourth_percent": 0}, "nominal_atomic_percent": {"Ge": 7.0, "Se": 38.0, "Te": 55.0}, "method": "One cell of this glass. A learned potential (a NEP) made a melt of about 100 atoms at 1400 K. The DFT code then cooled it on r²SCAN+rVV10's own forces, from 1200 to 300 K at 14 K/ps under 0.3 GPa, at Γ, with large-core PAW datasets, a cutoff of 300 eV, a smearing of 0.15 eV, steps of 10 fs and a loose convergence of the electrons. It then relaxed the atoms and the volume at 0 K, with its usual datasets. One cell's values scatter about the glass's. The load was chosen to bring six trial glasses near their measured densities when a learned potential cooled them. So fast a quench leaves more disorder than a real glass has, and the composition may really crystallise or unmix. The DFT code calculated the cells in r²SCAN+rVV10 at Γ, without spin. A cell counts as relaxed if no force is over 0.15 eV/Å. A learned potential proposes how the ions follow a strain or a field, and directions in which it slides are pinned. That can leave one cell's modulus a fifth too high. The moduli are Voigt's averages, an upper bound. Neighbours are counted within 0.4 Å of the sum of their covalent radii but not across four-membered rings, and their means are over the atoms. The mean bond length averages each kind of bond's median. The formation energy is from the elements' crystals, in the same build and at the same cutoff but on their own k-meshes, with no correction. The electrons' responses are plain r²SCAN's. ε∞ and the Born charges are by perturbation theory, on a shifted 2×2×2 mesh. The spectrum is the DFT code's, of independent electrons on a 2×2×2 mesh, with the empty bands raised by HSE06's shift. Tauc's line is fitted where α is 100,000 to 400,000 per cm. The index is at 1550 nm, from that spectrum alone. The index leaves out the defects' absorption, below the Tauc gap or under 0.25 eV in r²SCAN. From that cut up to the foot of the range of Tauc's fit, or to 0.2 eV above the cut if that is higher, ε₂ is capped by a curve of Tauc's form, (1 − cut/E)², which is scaled to meet the spectrum there, so that ε₂ falls to zero with no step. That shape is a choice. The cut, and the share of ε₂ that the cap keeps, are the whole glass's. A nearly gapless cell's index can be a fifth from the others'. In plain r²SCAN this cell's gap is 0.85 eV at Γ, but 0.69 eV on the spectrum's mesh, so a gap at Γ overstates its band gap.", "check_against_measurements": "None of these values has been checked against measurements.", "atoms_in_the_cell": {"Ge": 7, "Se": 38, "Te": 55}, "density_g_per_cm3": 5.093, "youngs_modulus_gpa": null, "mean_coordination": 2.36, "mean_bond_length_angstrom": 2.633, "formation_energy_ev_per_atom": 0.04, "static_dielectric_constant": 24.074, "refractive_index": 3.626, "tauc_gap_ev": 0.933, "bulk_modulus_gpa": null, "shear_modulus_gpa": null, "electronic_dielectric_constant": 12.407, "hse06_gap_between_levels_at_gamma_ev": 1.191, "failures": [], "structure_relaxed_by_dft": {"cubic_cell_side_angstrom": 15.084, "positions_angstrom": {"Ge": [[0.146, 5.256, 7.583], [8.632, 2.8, 0.74], [12.213, 6.309, 9.36], [2.634, 2.301, 8.812], [6.355, 5.176, 14.615], [5.197, 1.719, 3.915], [10.984, 3.995, 2.218]], "Se": [[12.651, 11.83, 0.996], [0.006, 10.032, 14.123], [8.304, 12.079, 9.276], [0.524, 7.095, 6.119], [14.574, 6.002, 9.748], [2.533, 13.826, 11.843], [14.802, 0.785, 12.964], [7.284, 13.038, 4.934], [6.444, 0.169, 2.512], [6.874, 3.206, 4.854], [3.989, 5.031, 14.464], [6.715, 3.952, 1.526], [3.438, 2.776, 2.706], [7.994, 1.179, 14.184], [7.653, 10.799, 14.603], [11.882, 7.246, 7.229], [4.507, 11.567, 1.869], [10.396, 1.131, 8.179], [10.28, 11.54, 10.504], [10.178, 4.454, 0.013], [10.203, 12.663, 12.603], [3.532, 10.287, 12.207], [12.195, 10.373, 5.046], [13.328, 3.888, 2.426], [1.182, 0.657, 7.868], [2.407, 4.498, 7.858], [13.263, 10.267, 10.741], [5.295, 1.612, 11.48], [6.369, 9.61, 6.591], [10.473, 13.494, 3.555], [6.14, 6.903, 4.006], [7.227, 7.274, 0.181], [14.823, 13.558, 0.634], [11.07, 4.222, 9.64], [12.879, 13.933, 9.773], [4.325, 0.377, 5.743], [9.875, 1.875, 2.532], [1.905, 5.854, 4.603]], "Te": [[12.548, 8.447, 2.739], [9.878, 7.874, 2.841], [9.109, 6.912, 7.532], [5.328, 5.056, 5.634], [5.656, 0.617, 0.115], [12.91, 13.036, 7.265], [3.11, 13.526, 2.81], [2.768, 2.427, 11.432], [10.215, 13.889, 6.898], [4.884, 14.217, 10.802], [6.526, 5.828, 8.526], [12.414, 14.337, 12.764], [0.399, 10.865, 4.79], [6.419, 12.7, 12.783], [10.018, 5.47, 4.126], [0.729, 10.459, 2.109], [10.955, 1.627, 12.327], [13.953, 2.401, 0.368], [12.75, 10.984, 13.441], [13.548, 4.525, 13.499], [14.745, 7.316, 14.114], [12.226, 7.373, 0.122], [6.459, 10.891, 10.659], [1.678, 9.485, 8.561], [5.013, 1.65, 7.866], [9.209, 0.797, 10.436], [5.978, 12.102, 6.856], [1.139, 9.727, 11.376], [3.154, 6.188, 10.579], [1.569, 12.185, 8.039], [11.566, 7.555, 11.59], [4.475, 7.88, 8.85], [7.626, 4.223, 12.487], [5.717, 9.042, 14.081], [13.852, 1.503, 8.109], [1.417, 2.673, 4.308], [3.016, 11.657, 5.525], [13.803, 3.57, 6.251], [7.111, 11.753, 1.896], [9.118, 8.746, 11.147], [9.624, 4.196, 7.538], [0.963, 6.267, 2.255], [7.091, 6.675, 11.313], [14.639, 2.838, 11.482], [10.343, 12.931, 1.088], [2.891, 12.479, 13.94], [2.203, 14.88, 0.463], [3.387, 7.224, 13.256], [14.85, 12.332, 10.647], [0.606, 15.079, 4.359], [2.588, 8.434, 1.832], [13.77, 0.023, 2.352], [9.686, 11.46, 4.936], [12.4, 10.212, 7.618], [4.613, 8.824, 4.726]]}}, "notes_on_the_results": {"why_null": "Values of youngs_modulus_gpa, bulk_modulus_gpa and shear_modulus_gpa that aren't known to be sound are left out."}, "run_times": ["melt and quench on a learned NEP in LAMMPS, and an anneal on PET-MAD-S 1.6, of which only 4 hot melts are used here, 6 runs (100 atoms): 1,054 to 1,641 s each on 4 vCPUs (AMD EPYC).", "r²SCAN+rVV10 dynamics in the DFT code, for one of a quench's four stages, 16 runs (100 atoms): 168 to 298 s each on one H100.", "r²SCAN+rVV10 relaxation, 4 runs (100 atoms): 189 to 317 s each on 8 vCPUs (Intel Xeon).", "r²SCAN optical spectrum and HSE06 levels in the DFT code, 4 runs (100 atoms): 117 to 197 s each on 16 vCPUs (AMD EPYC, Intel Xeon).", "r²SCAN+rVV10 elastic constants in the DFT code, with the ions' moves proposed by the learned potential PET-MAD-S 1.6, 4 runs (100 atoms): 226 to 433 s each on 16 vCPUs (AMD EPYC).", "r²SCAN response to a field in the DFT code, 3 runs (100 atoms): 29 to 37 s each on one H100.", "r²SCAN+rVV10 force constants in the DFT code, along moves proposed by the learned potential PET-MAD-S 1.6, 2 runs (100 atoms): 145 to 253 s each on 16 vCPUs (AMD EPYC).", "r²SCAN+rVV10 force constants in the DFT code, with no result: 165 s on 16 vCPUs (AMD EPYC)."]}